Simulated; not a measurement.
{"formula": "LaNbNi2Sn2", "space_group": "Pmn2_1", "property": "band gap", "method": {"name": "HSE06, without phonons or spin–orbit coupling, but for the values that name the coupling", "program": "dft", "known_error": "In our tests on eight compounds of Cr, Fe, Co or Ni without moments, HSE06's gap was always wider than the measured one, by 0.5 to 2.3 eV, about as much as it lay above plain r²SCAN's."}, "notes": ["HSE06's band edges were sought on its k-mesh, at points where the ground state's bands lie at or near their edges, and where its own levels pointed to a narrower gap. So a place that symmetry doesn't fix is usually taken from those bands, and is only rough.", "The change that spin–orbit coupling makes to the gap is from HSE06 made self-consistent with it.", "Coordinates of k are in the reciprocal axes of the conventional cell."], "structure": {"cell": {"a": 4.368, "b": 9.066, "c": 6.343}, "sites": [["La", "2a", 0, 0.1169, 0], ["Nb", "2a", 0, 0.6178, 0.0029], ["Ni", "2a", 0, 0.3944, 0.2609], ["Ni", "2a", 0, 0.831, 0.2246], ["Sn", "2a", 0, 0.1569, 0.497], ["Sn", "2a", 0, 0.6123, 0.5137]], "relaxed_in": "r²SCAN", "starting_structure": "a calculated one from the Open Quantum Materials Database"}, "values": {"band_gap_eV": 0.38, "gap_type": "indirect", "valence_top_at": "near k = (0.17, 0, 0)", "conduction_bottom_at": "near k = (0.43, 0, 0)", "least_direct_gap_eV": 0.52, "least_direct_gap_at": "near k = (0.43, 0, 0)", "band_gap_with_spin_orbit_eV": 0.34, "least_direct_gap_with_spin_orbit_eV": 0.43}, "ground_state": {"method": "r²SCAN", "program": "dft", "energy_above_hull_meV_per_atom": 52, "band_gap_eV": 0.31, "band_gap_with_spin_orbit_eV": 0.28, "magnetic_order": "none"}, "run_times": {"this_property": ["HSE06 single point with band energies, 2 runs (12 atoms): 23 s (16 k-points, bands at 3 k-points) and 1.7 min (72 k-points, bands at 8 k-points) on 16 vCPUs (Intel Xeon).", "HSE06+SOC single point with band energies (12 atoms, 16 k-points, bands at 3 k-points): 95 s on 16 vCPUs (AMD EPYC).", "Together these used 58 vCPU-minutes."]}}